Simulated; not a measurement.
{"formula": "Ti2PtSi2", "space_group": "C2/m", "property": "electric field gradients and quadrupole couplings", "method": {"name": "r²SCAN", "program": "dft", "known_error": "These runs use's own PAW data, which differ from the ground state's."}, "notes": ["The gradients are for atoms at rest. Vzz is the tensor's principal value of largest size. A coupling is the size of eQVzz/h, for the isotope's tabulated quadrupole moment Q (Stone, IAEA, INDC(NDS)-0833, 2021). A site's number counts its element's sites in the structure's order.", "Spin–orbit coupling is left out, which can move the gradients at and beside Pt. In our tests it moved some heavy elements' by next to nothing, and Bi's in Bi₂Se₃ by over half.", "We haven't compared a gradient at Pt with measurement, so the known error doesn't cover it."], "caution": "Some of these results are doubtful; see the notes after them.", "structure": {"cell": {"a": 9.886, "b": 3.81, "c": 9.062, "beta": 117.8}, "sites": [["Ti", "4i", 0.0176, 0, 0.1865], ["Ti", "4i", 0.1878, 0, 0.5989], ["Pt", "4i", 0.2887, 0, 0.1474], ["Si", "4i", 0.3697, 0, 0.9293], ["Si", "4i", 0.4641, 0, 0.6103]], "relaxed_in": "r²SCAN", "starting_structure": "a guess, made by putting other elements into a known structure and scaling its cell"}, "values": {"sites": {"Ti1": {"Vzz_1e21_V_per_m2": 1.62, "asymmetry": 0.98, "isotope": "49Ti", "quadrupole_coupling_size_MHz": 9.69, "highest_NQR_line_MHz": 1.86}, "Ti2": {"Vzz_1e21_V_per_m2": -2.42, "asymmetry": 0.03, "isotope": "49Ti", "quadrupole_coupling_size_MHz": 14.4, "highest_NQR_line_MHz": 3.1}, "Pt": {"Vzz_1e21_V_per_m2": -14.4, "asymmetry": 0.65, "Vzz_axis": "at 57° to its shortest bond (to Si)"}, "Si1": {"Vzz_1e21_V_per_m2": -1.32, "asymmetry": 0.24}, "Si2": {"Vzz_1e21_V_per_m2": 2.18, "asymmetry": 0.47}}}, "ground_state": {"method": "r²SCAN", "program": "dft", "energy_above_hull_meV_per_atom": 86, "magnetic_order": "none"}, "notes_on_the_results": {"notes": ["By Löwdin's projections in the DFT code, Pt's d orbitals hold 8.97 electrons, and dxy + dx²−y² − (dxz + dyz)/2 − dz² is +0.05, with z along the axis of Vzz. These counts move charge from anions to cations, so they compare only between sites with like neighbours, and to about 0.03 electron. A positive imbalance makes Vzz more positive, but uneven p orbitals, which aren't counted, often outweigh it.", "The gradient at Pt is what is left of large parts that cancel.", "At Ti1, Ti2, Si1 and Si2, a coarser mesh of k-points may change the gradient by up to a quarter, or by 0.04 × 10²¹ V/m² where it is small.", "Where the asymmetry is near 1, Vzz's sign and axis say little.", "The remaining notes are on the crystal's structure and ground state.", "Another structure of this formula, one from Alexandria in space group P4/mbm, lies 65 meV per atom below the crystal."]}, "run_times": {"this_property": ["r²SCAN single point with electric field gradients (10 atoms, 3,267 k-points): 53 s on 16 vCPUs (Intel Xeon).", "r²SCAN single point with electric field gradients on a coarser k-mesh as a check (10 atoms, 1,512 k-points): 2.3 min on 4 vCPUs (Intel Xeon).", "r²SCAN single point (10 atoms, 675 k-points): 6 s on 16 vCPUs (AMD EPYC).", "Together these used 25 vCPU-minutes."]}}